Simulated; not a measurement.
{"step": "MoCl5* → MoCl4* + Cl*", "face": "Mo(110)", "about": "Part of a network of reactions for the thermal atomic layer deposition of Mo on itself. The slab was cut from the crystal at rev-vdW-DF2's lattice (a = 3.149 Å), and is 6.7 Å thick, with its lowest 50% of atoms held. In rev-vdW-DF2's tests of this slab with Cl, CO and an adatom, a finer k-mesh than the energies' moved an energy of adsorption by up to 0.03 eV (1.5%), a wider cell (where the site was the same) by 0.02 eV (0.8%), and more held layers by 0.02 eV (0.9%), where the percentages are of those energies' mean size. ", "method": "Plane-wave PAW DFT in our DFT code. rev-vdW-DF2 made the structures and vibrations, from starts that learned potentials proposed, and r²SCAN+rVV10, optB88-vdW and RPBE are single points on those structures. optB88-vdW is close kin to rev-vdW-DF2, so their agreement shows little, and RPBE has no dispersion, so it binds large fragments too weakly. A star marks what is adsorbed. Each fragment is alone in its cell on a clean face, where a film that grows is crowded and rough. Energies are electronic, with no zero-point energy unless they say so. The slab is Mo64, with its lowest 32 atoms held, in a cell of 1.12 nm² by 25 Å, with a dipole correction. Its k-mesh is 2×2 shifted for structures and 3×3 for energies, which are extrapolated from a Gaussian smearing of 0.2 eV. Each energy had a search for lower electronic states. rev-vdW-DF2's also tested for a magnet, and the other methods have spin only where it found one. Wavenumbers are with the slab held still, so by the reduced mass the stretch of a bond to one of its atoms is too low, by up to about half where that atom is much the lighter. Reactants and products are each at their lowest found, and apart, from runs that aren't among those timed here. For a metal complex that any cycle doses, a whole silane, H2, O2, O3 and N2O, that is only among the forms in which it lands from the gas. Free molecules and solids were relaxed in rev-vdW-DF2 too, in cells and meshes of their own, and each method has one cutoff for them and the slab. Atoms count as bonded within 1.22 times the sum of their covalent radii plus 0.1 Å, and hollows of different stacking aren't told apart.", "search": "The learned potential PET-MAD began 18 scans and 40 guesses with the bonds half made, and refined the lowest. DFT tried 1 of the lowest paths, and a lower one may exist. Moves between sites and conformers are taken to be faster than the step. One calculator jumped between all these structures, which is the likely cause of any warning on its trajectory's energy.", "known_errors": ["Against 15 barriers of small molecules on Ru, Rh, Ir and NiAl, derived from measurements (three are those of functionals that match molecular beams, one of them RPBE), the mean absolute error was 0.41 eV (46% of the mean size) in rev-vdW-DF2, 0.50 (55%) in r²SCAN+rVV10, 0.35 (39%) in optB88-vdW and 0.16 (18%) in RPBE. On average rev-vdW-DF2 put the 7 from the gas 0.56 eV (77%) too low, the 5 splittings on the surface 0.29 eV (31%) too low and the 3 recombinations 0.28 eV (22%) too high. In rev-vdW-DF2, 29 differences between them of over 0.2 eV (0.87 on average) were 58% off, and 86% had the right sign. So rev-vdW-DF2 missed our pass mark (0.2 eV and 25%, with differences under 50% off and 85% right in sign). RPBE met it. Trends between faces are barely tested. No measured case had a halogen, a precursor or a large ligand, or was on Mo or a silicide.", "In all 26 whole reactions that were checked against tabulated enthalpies (of metal halides, carbonyls and RuO₄), all four methods put the way from the gaseous precursor to the film too far uphill, by a mean 1.6 to 1.9 eV a molecule (47% to 57% of the mean size). Their spread doesn't show this error, and how it's shared among the steps is unknown.", "A random 162 steps were searched again on PET-MAD alone, about three times as hard and from another seed. In rev-vdW-DF2 its top was over 0.1 eV lower (about 14% of a typical barrier) in 24, and that much higher in 11. Only 10 of the lower ones were converged saddles that lead to the products, and those were at most 0.5 eV lower.", "As a test of the program alone, VASP made r²SCAN+rVV10 single points on the same structures for 1099 steps of smaller fragments without spin. Its barriers differed from our DFT code's by a mean 0.004 eV (0.6% of their mean size), and by at most 0.03."], "outcome": "On the lowest proposed path DFT couldn't converge this step's saddle, so the barrier is only an estimate, which may be too high or too low. The top is no stationary point: DFT relaxed it with its reacting coordinates held where PET-MAD's path was highest, and with springs on any other bond within the adsorbate that was about to part. ", "reaction_energy_eV": {"rev-vdW-DF2": -1.35, "r²SCAN+rVV10": -1.32, "optB88-vdW": -1.41, "RPBE": -1.34, "range": "0.09 eV, 7% of their mean size (0.09 eV without RPBE)", "signs": "agree"}, "in_rev-vdW-DF2": {"apart": {"MoCl5*": "Mo to 4 Mo; Cl to 3 Mo (×4)", "MoCl4*": "Mo to 4 Mo; Cl to 1 Mo (×2); Cl to 3 Mo (×2)", "Cl*": "Cl to 3 Mo"}, "at_the_top": {"bonds_to_the_slab_Å": {"Mo1–Mo(s)": [2.51, 2.71, 2.78], "Cl2–Mo(s)": [2.5, 2.58, 2.64], "Cl3–Mo(s)": [2.53, 2.59], "Cl4–Mo(s)": [2.53, 2.58], "Cl5–Mo(s)": [2.5, 2.66]}, "own_bonds_Å": {"Mo1–Cl2": 2.86, "Mo1–Cl3": 2.56, "Mo1–Cl4": 2.52, "Mo1–Cl5": 2.48, "Mo1–Cl6": 2.36}, "bader_charge_e": -1.83, "bader_charges_e": {"Mo1": 1.0, "Cl2": -0.58, "Cl3": -0.56, "Cl4": -0.58, "Cl5": -0.56, "Cl6": -0.55}, "work_function_eV": {"clean": 4.84, "with_it": 5.42}, "d_band_centre_of_the_bonded_atoms_when_clean_eV": -0.21, "largest_move_of_a_slab_atom_Å": 0.16, "wavenumbers_cm-1": "37 51 61 94 103 119 123 148 149 165 196 197 216 232 238 243 248 342", "structure_Å": "Mo1 0.00 0.00 2.14; Cl2 -2.36 1.61 1.99; Cl3 1.23 2.24 2.21; Cl4 -1.52 -2.01 2.18; Cl5 2.37 -0.72 2.26; Cl6 -0.34 0.21 4.47; Mo(s) 1.67 0.74 0.15; Mo(s) -0.14 -1.83 0.06; Mo(s) -1.06 0.79 0.01; Mo(s) -3.84 0.82 0.04; Mo(s) -2.05 3.37 0.04; Mo(s) 0.68 3.38 0.02; Mo(s) -2.94 -1.76 0.04; Mo(s) 2.63 -1.85 0.04"}}, "notes": ["Past the top further bonds part, to give MoCl* + 4 Cl*, so the path doesn't end at the equation's products, and any backward rate follows only from detailed balance.", "In optB88-vdW, RPBE the top lies below the reactants or the products, so the barrier is only the rise to the higher of those."], "doubts": ["Some of these results are doubtful; see the notes after them."], "notes_on_the_results": {"doubts": ["On PET-MAD the molecule broke as it landed in 62 of 64 tries, so it probably also has a faster way to split than this one."]}, "run_times": ["a search for a fragment's poses with the learned potential PET-MAD (70 atoms): 334 s on 16 vCPUs (AMD EPYC).", "a search for a step's saddles with the learned potential PET-MAD (70 atoms): 656 s on 16 vCPUs (AMD EPYC).", "rev-vdW-DF2 search for a saddle and its ends in our DFT code, with the learned potential PET-MAD choosing the steps (70 atoms): 1,352 s on 16 vCPUs (AMD EPYC).", "rev-vdW-DF2 relaxation of a slab in our DFT code (64 atoms): 29 s on 16 vCPUs (AMD EPYC).", "rev-vdW-DF2 single point on a slab in our DFT code, with a search for lower electronic states, 3 runs (64 to 70 atoms): 20 to 298 s each on 16 vCPUs (AMD EPYC).", "r²SCAN+rVV10 single point on a slab in our DFT code, with a search for lower electronic states, 2 runs (64 to 70 atoms): 130 to 166 s each on 16 vCPUs (AMD EPYC).", "optB88-vdW single point on a slab in our DFT code, with a search for lower electronic states, 2 runs (64 to 70 atoms): 41 to 56 s each on 16 vCPUs (AMD EPYC).", "RPBE single point on a slab in our DFT code, with a search for lower electronic states, 2 runs (64 to 70 atoms): 45 to 51 s each on 16 vCPUs (AMD EPYC).", "rev-vdW-DF2 force constants of an adsorbate by finite differences in our DFT code (70 atoms): 433 s on 16 vCPUs (AMD EPYC)."]}